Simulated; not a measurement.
{"film": "amorphous In–Ga–Zn oxide (In:Ga:Zn = 5:1:3)", "defect": "one added H", "method": "Plane-wave PAW DFT in VASP 6.6.1, with the potentials In_d, Ga_d_GW, Zn, O and H, at 450 eV, in a periodic amorphous cell of about 72 metal atoms, made self-consistent at the one k-point (¼, ¼, ¼). Each run begins with a rough one in PBEsol, which in a charged cell gives a BRMIX warning, as it starts from neutral atoms. Every run is a single point at a structure that r²SCAN relaxed in our DFT code, in a cell that a learned potential had quenched. A defect's structure is a minimum from a search about one site. It needn't be the lowest there, nor its charge the stable one. The cell has one defect for about 100 O, and a uniform background cancels any charge. Its O are matched to the perfect film's by the least movement, which also names any vacant site, and a distance from the defect is from the nearest of that site and its H. r²SCAN and LAK are meta-GGAs, and HSE06 is a screened hybrid. A quadrupole coupling, as NMR sees it, is C_Q = eQV_zz/h, where V_zz is the largest principal value in size of the electric field gradient at the nucleus, with the atoms at rest and no spin. η is that tensor's asymmetry, from 0 to 1, and near 1 the sign of C_Q means little. Q is 2.85783 for ²H, −25.58 for ¹⁷O, 772 for ¹¹⁵In, 107 for ⁷¹Ga and 122 for ⁶⁷Zn, in mb (Pyykkö, Mol. Phys. 116, 1328, 2018), the last good to 8%. The cores are frozen, so their polarisation is left out. The atoms described are any H, any hydroxyl's O, the nearest metal to any H on metal and, where electrons are trapped, the nearby metal or pair of metals whose spheres gain most s electrons in r²SCAN. Beside an H, those must also match the metals that hold the electrons in our DFT code. If that leaves no O or no metal, the most changed one is added, which is that within 4 Å whose 1s level the defect moves most, up or down. In, Ga and Zn count as bonded to O within 2.65, 2.35 and 2.5 Å, and to H within 2.45, 2.2 and 2.25, and H to O within 1.3.", "film's_making": "The film is modelled by 6 cubic, periodic and stoichiometric cells of 168 atoms, with no surface and no hydrogen of their own. A learned potential cooled each from a melt, at 10 K/ps from 1,900 to 700 K, at no pressure. 2 more of this film's cells were dropped for beginning to crystallise. r²SCAN relaxed the cells to zero pressure, though a cube keeps a shear stress of about 1 GPa, and aged them: it put a vacancy (neutral, and +2) or a proton at each O, or a hydride beside each metal atom, relaxed, undid that and relaxed again, and kept any form that was over 0.04 eV lower with no O–O or metal–metal bond. A wider search can still find lower ones. A sputtered or ALD film isn't made so, and its structure may differ.", "known_errors": "Against PySCF's r²SCAN with all electrons in 11 small molecules, the gradients at In, Ga and Zn were on average 10 to 12% too small with the usual potentials, and 2 to 4% with semicore ones, which free the next s and p shells. With either they were about 4% too small at O, and 3% too large at H. In four cells of amorphous InGaZnO₄, semicore potentials raised In's by 10%, Ga's by 9% and Zn's by 4%. No value here is corrected for that. In five defects' cells with the usual potentials, a cutoff of 600 eV or four k-points moved an element's in r²SCAN by under 1% on average. No larger cell was tried, and no second code has repeated a film.", "lab_check": "Against seven measured couplings of Zn, Ga and O in crystalline oxides and hydroxides, r²SCAN's median miss was 20%, which misses our bar of 15%, LAK's 20% and HSE06's 18%. r²SCAN's were 20 to 26% too small at three Ga, 43% at the one Zn, and up to 17% too large at three O. With semicore potentials, which we tried afterwards, its median miss was 18%. We found none at In or H, or in a film.", "series": "Quadrupole couplings: added H atoms in amorphous In–Ga–Zn oxide (In:Ga:Zn = 5:1:3)", "cell": {"name": "cell 4, site 110", "atoms_with_no_defect": "In40 Ga8 Zn24 O96", "side_Å": 13.02, "film's_density_g/cm³": 6.31}, "charge": "+1", "hydrogen_is": "a hydroxyl", "atoms_within_4_Å_of_the_defect_or_described_below,_by_their_numbers_in_this_cell,_xyz_in_Å": "H 168: 0.00 0.00 0.00; O 88: 0.07 -0.99 0.14; O 108: -0.54 1.55 -0.07; Zn 48: -2.16 0.86 0.66; In 3: -0.94 -2.21 -1.33; O 110: -2.59 -0.81 -0.47; O 148: 2.77 -0.29 0.34; In 14: -0.56 -1.54 2.37; In 30: 0.94 2.54 1.02; O 105: 0.92 0.45 -2.71; In 5: 1.87 -2.20 0.21; In 36: -0.09 2.22 -2.09; In 10: 2.61 0.30 -1.60; O 80: 1.30 1.12 2.60; O 158: -2.17 -0.24 2.29; O 165: 1.88 2.43 -0.95; O 131: 1.41 -2.06 2.41; O 93: -1.45 -1.14 -3.11; O 72: 0.34 -3.63 -0.37; O 151: -1.67 -3.07 1.48; O 79: -2.29 2.01 -2.33; In 8: -3.10 -0.10 -2.36; O 125: 2.84 -2.08 -1.79", "about_this_form": ["The film doesn't go back once this defect is undone, so its changes include a lasting rearrangement."], "nuclei": [{"nucleus": "²H of atom 168", "is": "a hydroxyl's H", "neighbours_(and_how_many_O_each_metal_has)": "nearest O at 1.003 and 1.64 Å; its O has In at 2.16 Å (6 O), In at 2.17 Å (6 O), In at 2.38 Å (5 O)", "C_Q_MHz": {"r²SCAN": 0.185, "LAK": 0.183, "HSE06": 0.185}, "η": {"r²SCAN": 0.02, "LAK": 0.03, "HSE06": 0.02}}, {"nucleus": "¹⁷O of atom 88", "is": "a hydroxyl's O", "neighbours_(and_how_many_O_each_metal_has)": "In at 2.16 Å (6 O), In at 2.17 Å (6 O), In at 2.38 Å (5 O); H at 1.003 Å", "from_the_defect_Å": 1.0, "in_the_perfect_film": "In at 2.12 Å (6 O), In at 2.15 Å (5 O), In at 2.27 Å (6 O), In at 2.29 Å (6 O)", "moved_from_there_Å": 2.19, "in_the_perfect_film_in_r²SCAN": {"C_Q_MHz": 4.06, "η": 0.28}, "C_Q_MHz": {"r²SCAN": -4.38, "LAK": -4.61, "HSE06": -4.42}, "η": {"r²SCAN": 0.71, "LAK": 0.68, "HSE06": 0.69}}, {"nucleus": "¹¹⁵In of atom 10", "is": "the most changed metal within 4 Å", "neighbours": "O at 2.03, 2.03, 2.09, 2.34 and 2.40 Å; nearest metal Ga at 3.03 Å", "from_the_defect_Å": 3.08, "in_the_perfect_film": "O at 2.04, 2.08, 2.14, 2.15 and 2.20 Å; nearest metal Ga at 2.94 Å", "moved_from_there_Å": 0.37, "in_the_perfect_film_in_r²SCAN": {"C_Q_MHz": 414, "η": 0.48}, "C_Q_MHz": {"r²SCAN": 360, "LAK": 355, "HSE06": 379}, "η": {"r²SCAN": 0.64, "LAK": 0.65, "HSE06": 0.65}}], "other_atoms_within_4_Å": {"columns": "the atom (and its neighbours), its distance from the defect in Å, C_Q in MHz in the perfect film in r²SCAN, the same here in r²SCAN, LAK and HSE06, and η here in r²SCAN", "rows": ["O 108 (In2Zn, was In2Zn2) 1.64 1.85 3.35 3.08 3.55 0.39", "Zn 48 (4 O) 2.42 -26.5 -16.6 -16.9 -17.2 0.83", "In 3 (6 O) 2.75 222 247 244 257 0.31", "O 110 (In3Zn) 2.76 -2.03 3.21 2.96 3.37 0.66", "O 148 (In2Zn) 2.81 4.01 3.58 3.38 3.77 0.73", "In 14 (5 O) 2.88 -293 -291 -290 -310 0.28", "In 30 (5 O) 2.89 -185 -217 -214 -229 0.27", "O 105 (In3) 2.90 4.23 5.72 5.22 6.09 0.43", "In 5 (6 O) 2.90 -166 -184 -182 -194 0.34", "In 36 (6 O) 3.05 -351 -209 -209 -222 0.29", "O 80 (In2Zn) 3.12 5.64 5.33 4.90 5.61 0.57", "O 158 (In2Zn2) 3.16 2.30 2.08 1.95 2.18 0.58", "O 165 (In3Ga) 3.21 -2.73 -3.03 -2.83 -3.13 0.88", "O 131 (In3Zn) 3.47 2.96 -2.38 -2.23 -2.54 0.79", "O 93 (In3Zn) 3.62 -2.95 2.81 2.60 3.02 0.63", "O 72 (In2Ga, was In3Ga) 3.66 -2.53 3.92 3.66 4.14 0.86", "O 151 (In2Ga) 3.79 3.16 4.93 4.60 5.13 0.53", "O 79 (In3Zn) 3.83 2.46 2.83 2.69 2.99 0.18", "In 8 (5 O) 3.90 -304 -302 -301 -321 0.12", "O 125 (In4, was In3Zn) 3.95 1.69 2.30 2.20 2.38 0.48"]}, "run_times": ["r²SCAN ground state, with core levels and field gradients, in VASP, 2 runs (168 to 169 atoms): 608 to 646 s each on 16 vCPUs (AMD EPYC, Intel Xeon).", "LAK ground state, with core levels and field gradients, in VASP (169 atoms): 811 s on 16 vCPUs (Intel Xeon).", "HSE06 ground state, with core levels and field gradients, in VASP (169 atoms): 2,985 s on 16 vCPUs (AMD EPYC)."]}